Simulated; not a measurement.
{"formula": "Ca3Pt2Ga9", "space_group": "Immm", "property": "Bader charges", "method": {"name": "r²SCAN, with Bader's analysis of the density", "program": "our DFT code", "known_error": "In our tests on over 100 crystals, our DFT code's and VASP's mean charges of an element differed by 0.01 e in the median, and by about 0.3 e at most, in perchlorates, where our DFT code's match a calculation with all the electrons."}, "notes": ["Sites are numbered by element in the order of the structure's list, and are given only where an element's atoms differ by 0.05 e or more.", "A Bader charge is not an oxidation state: in a salt it's usually smaller, and in an alloy it also counts how the atoms share the space.", "Our own script averages the atoms' charges, and gives any maximum of the density on a bond between two like atoms of a non-metal or metalloid to those atoms.", "Electrons between the atoms, as in an electride, count as an atom's unless the density has a maximum there.", "The values leave out spin–orbit coupling."], "values": {"mean_charges_e": {"Ca": 1.37, "Pt": -1.34, "Ga": -0.16}, "charges_of_unlike_sites_e": {"Ga1": -0.2, "Ga2": -0.06, "Ga3": -0.25}, "mean_basin_volumes_Å3": {"Ca": 13.6, "Pt": 24.9, "Ga": 19.1}}, "structure": {"cell": {"a": 4.255, "b": 9.911, "c": 12.449}, "sites": [["Ca", "2a", 0, 0, 0], ["Ca", "4i", 0, 0, 0.3192], ["Pt", "4h", 0, 0.2314, 0.5], ["Ga", "2d", 0.5, 0, 0.5], ["Ga", "8l", 0, 0.2809, 0.1264], ["Ga", "8l", 0, 0.3689, 0.328]], "relaxed_in": "r²SCAN", "starting_structure": "a calculated one, made by putting other elements into a structure from the Materials Project or the Crystallography Open Database and relaxing it with the learned potential PET-OMat"}, "ground_state": {"method": "r²SCAN", "program": "our DFT code", "energy_above_hull_meV_per_atom": 35, "magnetic_order": "none"}, "run_times": {"this_property": ["Our DFT code, r²SCAN single point with Bader charges (14 atoms, 375 k-points): 25 s on 16 vCPUs (Intel Xeon)."]}}